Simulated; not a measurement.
{"formula": "Li4Al3Ge3O12Br", "space_group": "P-43n", "property": "surface energy and band edges", "of": {"face": "(1 0 0)", "terminations": ["half a plane of O, with 2 Li at 0.35 Å beneath it as cut", "half a plane of O, with 2 O at 0.35 Å beneath it as cut"]}, "method": {"name": "r²SCAN on a slab", "program": "dft"}, "notes": ["The cut leaves half of one plane on each side, and a face that ends in a whole plane can have very different values.", "The cut breaks 5.4 Al–O (1.75 Å), 5.4 Li–O (2.00 Å) and 2.7 Li–Br (2.68 Å) bonds per nm², for the two new faces together.", "The slab's two sides differ, so its energy and stress are their means, and any pair of numbers is in the order of the terminations.", "The slab is bare and stoichiometric. A learned potential (PET-OMat) chose its cut.", "The remaining notes are on the crystal's structure and ground state.", "The gap in r²SCAN is typically 20 to 30% too narrow, by our tests."], "caution": "Some of these results are doubtful; see the notes after them.", "structure": {"cell": {"a": 8.645}, "sites": [["Li", "8e", 0.1791, 0.1791, 0.1791], ["Al", "6c", 0.25, 0.5, 0], ["Ge", "6d", 0.25, 0, 0.5], ["O", "24i", 0.0971, 0.3621, 0.6384], ["Br", "2a", 0, 0, 0]], "relaxed_in": "r²SCAN", "starting_structure": "a calculated one from the Materials Project", "slab": {"atoms": 138, "thickness_A": 25.9, "surface_cell": {"a": 8.65, "b": 8.65, "gamma": 90.0}}}, "values": {"mean_surface_energy_J_per_m2": null, "ionisation_energy_eV": null, "electron_affinity_eV": null}, "ground_state": {"method": "r²SCAN", "program": "dft", "energy_above_hull_meV_per_atom": 2, "magnetic_order": "none"}, "notes_on_the_results": {"notes": ["As cut, the slab has an electric field inside, from a polar cut or from charge that passes between its sides, and it wasn't relaxed. Another termination of this face needn't have one. Such a field tilts a slab's levels, and makes its energy depend on its thickness. So its figures are unreliable, and none is given as a value."], "on_the_method": {"known_error": "None applies, since it gives no value."}}, "run_times": {"this_property": ["The learned potential PET-OMat, first guess at the structure, which DFT may not use (46 atoms): 10 s on 4 vCPUs (AMD EPYC).", "The learned potential PET-OMat, screening and relaxations of candidate slabs, 8 runs: from 9 s (at most 128 atoms) to 9.4 min (at most 200 atoms, 6 faces) on 16 vCPUs, summing to 32 min.", "r²SCAN single point, 22 runs: from 13 s (92 atoms, 2 k-points, cell with vacuum) to 19 min (276 atoms, 15 k-points, cell with vacuum) on 16 vCPUs (AMD EPYC), summing to 1.7 h.", "r²SCAN single point, 5 runs (46 atoms): from 20 s (3×3×3 k-mesh) to 75 s (42 k-points) on 4 vCPUs (AMD EPYC), summing to 3.6 min.", "r²SCAN relaxation in a fixed cell, 2 runs (4 k-points, cell with vacuum): 56 s (92 atoms, 8 steps) and 72 s (138 atoms, 7 steps) on 16 vCPUs (AMD EPYC).", "r²SCAN single point with band energies (138 atoms, 6 k-points, bands at 17 k-points, cell with vacuum): 2.5 min on 16 vCPUs (AMD EPYC).", "r²SCAN single point with band energies (46 atoms, 3×3×3 k-mesh, bands at 1 k-point): 17 s on 4 vCPUs (AMD EPYC).", "HSE06 single point with band energies (46 atoms, 3×3×3 k-mesh, bands at 1 k-point): 31 s on 32 vCPUs (AMD EPYC).", "HSE06 single point (92 atoms, 2 k-points, cell with vacuum): 78 s on 16 vCPUs (AMD EPYC).", "Together these used 38 vCPU-hours.", "These runs were for 8 cuts of its faces together."]}}